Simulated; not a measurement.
{"formula": "ScNbW4", "space_group": "F-43m", "property": "plasma frequency and Fermi velocity", "method": {"name": "r²SCAN", "program": "The DFT code and BoltzTraP2 26.3.1", "known_error": "In our tests on 28 metals, its plasma frequencies missed the measured ones by 13% in the median and were mostly too high, most of all in the magnets Fe and FeSn, at 1.7 and 2.6 times the measured."}, "notes": ["BoltzTraP2 interpolated the bands from 73 irreducible k-points. The sums over the Fermi surface are at 300 K, without spin–orbit coupling. The plasma frequency is Drude's, unscreened. All electrons are taken to have one mean free path λ, which isn't calculated. Correlations that make electrons heavier are left out."], "values": {"plasma_frequency_eV": 4.55, "rms_fermi_velocity_1e5_m_per_s": 6.47, "resistivity_times_mean_free_path_1e-16_ohm_m2": 16.6}, "structure": {"cell": {"a": 7.534}, "sites": [["Sc", "4a", 0, 0, 0], ["Nb", "4c", 0.25, 0.25, 0.25], ["W", "16e", 0.6251, 0.6251, 0.6251]], "relaxed_in": "r²SCAN", "starting_structure": "a calculated one from the Alexandria database"}, "ground_state": {"method": "r²SCAN", "program": "dft", "energy_above_hull_meV_per_atom": 59, "magnetic_order": "none"}, "notes_on_the_results": {"notes": ["On their own k-mesh, these sums have 0.34 states per eV and atom at the Fermi level."]}, "run_times": {"this_property": ["r²SCAN single point with band energies, 3 runs (6 atoms, 432 k-points): from 6 s (bands at 35 k-points) to 31 s (bands at 320 k-points) on 4 vCPUs (AMD EPYC), summing to 47 s.", "BoltzTraP2, band interpolation and Boltzmann transport, 2 runs (6 atoms, 6 bands): 14 s (73 irreducible k-points) and 16 s (35 irreducible k-points) on 4 vCPUs (AMD EPYC).", "Together these used 5.1 vCPU-minutes."]}}